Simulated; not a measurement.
{"formula": "RbScCl4", "space_group": "Pbcn", "property": "refractive index and optical absorption", "method": {"name": "r²SCAN+rVV10 by independent particles, moved to HSE06's gap, without excitons, local fields, phonons or spin–orbit coupling", "program": "dft", "known_error": "In our tests on 54 crystals with direct gaps over 1.2 eV, it missed the refractive index measured below the gap by 3% on average, while Abbe numbers were about a quarter too high, and absorption near the edge was often only half the measured."}, "notes": ["The onsets rest on HSE06's gap, which is too narrow in such halides, and leave out excitons, which lower a real edge and so take back part of that error. In our tests on five, that gap lay from 1.5 eV under the measured edge of absorption to 0.3 above it.", "The remaining notes are on the crystal's structure and ground state.", "The gap of a halide in r²SCAN+rVV10 is typically 25 to 35% too narrow, by our tests."], "structure": {"cell": {"a": 7.251, "b": 16.755, "c": 6.404}, "sites": [["Rb", "4c", 0, 0.1703, 0.25], ["Sc", "4c", 0, 0.4338, 0.25], ["Cl", "8d", 0.189, 0.4546, 0.5752], ["Cl", "8d", 0.2171, 0.3351, 0.1349]], "relaxed_in": "r²SCAN+rVV10", "starting_structure": "a guess, made by putting other elements into another crystal's structure, and relaxing or resizing it with learned potentials"}, "values": {"refractive_index_at_long_wavelengths": 1.64, "electronic_permittivity": 2.69, "refractive_index_at_589_nm": 1.67, "refractive_index_at_589_nm_by_polarisation": {"along a": 1.67, "along b": 1.68, "along c": 1.65}, "birefringence_at_long_wavelengths": 0.021, "birefringence_at_589_nm": 0.024, "abbe_number": 34, "onset_of_direct_absorption_at_1_per_μm_eV": 5.7, "onset_above_band_gap_eV": 0.1, "onset_of_direct_absorption_at_10_per_μm_eV": 5.77, "direct_absorption_at_589_nm_per_μm": 0, "efficiency_of_an_ideal_solar_cell_0.5_μm_thick_by_direct_absorption_percent": 0.0}, "ground_state": {"method": "r²SCAN+rVV10", "program": "dft", "energy_above_hull_meV_per_atom": 39, "magnetic_order": "none"}, "notes_on_the_results": {"notes": ["Every transition is moved up by 1.15 eV, which makes the least direct gap 5.62 eV, as in HSE06. That is also its band gap, to within 0.02 eV.", "The transition across r²SCAN+rVV10's least direct gap, at Γ, is forbidden or nearly so: its Kane energy 2|p|²/m is under 0.01 eV. The first transition at that point whose mean Kane energy is 1 eV or more lies 0.32 eV higher.", "The polarisations' onsets lie close together: their spread, from where one reaches 1 per μm to where all do, is 0.05 eV.", "Up to 13 eV, the mean ε₂, smoothed by 0.1 eV, has peaks of 3.2 at 6.3 eV, 2.5 at 7.6 eV, 2.7 at 8.4 eV and 2.1 at 9.2 eV."]}, "run_times": {"this_property": ["HSE06 single point with band energies (24 atoms, 8 k-points, bands at 4 k-points): 28 s on 32 vCPUs (Intel Xeon).", "r²SCAN+rVV10 single point with independent-particle optics (24 atoms, 24 k-points, 12-point k-mesh for the optics, 250 bands, k·p interpolation between the k-points): 3.0 min on 4 vCPUs (Intel Xeon).", "r²SCAN+rVV10 single point with independent-particle optics (24 atoms, 24 k-points, 1 k-point for the optics, 84 empty bands): 29 s on 16 vCPUs (Intel Xeon).", "Together these used 34 vCPU-minutes."]}}